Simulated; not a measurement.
{"film": "amorphous InGaZnO₄", "defect": "one H in an oxygen vacancy", "method": "Plane-wave PAW DFT in VASP 6.6.1, with the potentials In_d, Ga_d_GW, Zn, O and H, at 450 eV, in a periodic amorphous cell of about 72 metal atoms, made self-consistent at the one k-point (¼, ¼, ¼). Each run begins with a rough one in PBEsol, which in a charged cell gives a BRMIX warning, as it starts from neutral atoms. Every run is a single point at a structure that r²SCAN relaxed in our DFT code, in a cell that a learned potential had quenched. A defect's structure is a minimum from a search about one site. It needn't be the lowest there, nor its charge the stable one. The cell has one defect for about 100 O, and a uniform background cancels any charge. Its O are matched to the perfect film's by the least movement, which also names any vacant site, and a distance from the defect is from the nearest of that site and its H. r²SCAN and LAK are meta-GGAs, and HSE06 is a screened hybrid. A shift is a core electron's binding energy, as XPS sees it, less its element's mean in the perfect cell. An initial-state shift has no hole, and is that of the depth of r²SCAN's 1s level, for the metals too. A shift with the hole comes from the cost in total energy of taking an electron from one atom's O 1s, In 3d, Ga 2p or Zn 2p shell and out of the cell, while the valence electrons relax, without spin, and the atoms and the other core electrons are held. That cost less the 1s level's depth is set against its mean over eight O, or two atoms of that metal, drawn at random from the perfect cell, and the difference is added to the initial-state shift. A defect's cell is aligned with the perfect one on the levels of the half of the atoms that lie furthest from the defect. The atoms described are any hydroxyl's O, the nearest metal to any H on metal and, where electrons are trapped, the nearby metal or pair of metals whose spheres gain most s electrons in r²SCAN. Beside an H, those must also match the metals that hold the electrons in our DFT code. If that leaves no O or no metal, the most changed one is added, which is that within 4 Å whose 1s level the defect moves most, up or down. In, Ga and Zn count as bonded to O within 2.65, 2.35 and 2.5 Å, and to H within 2.45, 2.2 and 2.25, and H to O within 1.3.", "film's_making": "The film is modelled by 8 cubic, periodic and stoichiometric cells of 168 atoms, with no surface and no hydrogen of their own. A learned potential cooled each from a melt, at 10 K/ps from 1,900 to 700 K, at no pressure. r²SCAN relaxed the cells to zero pressure, though a cube keeps a shear stress of about 1 GPa, and aged them: it put a vacancy (neutral, and +2) or a proton at each O, or a hydride beside each metal atom, relaxed, undid that and relaxed again, and kept any form that was over 0.04 eV lower with no O–O or metal–metal bond. A wider search can still find lower ones. A sputtered or ALD film isn't made so, and its structure may differ.", "known_errors": "An initial-state shift can have the wrong sign beside a defect: in our first 450 or so defects, r²SCAN's hole added 0.4 to 1.0 eV at a hydroxyl, and took 0.3 to 1.0 eV from a metal with trapped electrons, 0.2 ± 0.1 from a hydride's metal and 0.1 ± 0.2 from an O beside a vacancy. Beside a charged defect that was alone, with no free carriers, the shifts would be roughly 0.2 eV higher for each positive charge and lower for each negative one, which can be 100% of them, and that isn't added. The few drawn atoms leave the zero of the shifts with a hole unsure by about 0.04 eV, or 8% of a shift of 0.5 eV. In five defects' cells, a cutoff of 600 eV or four k-points moved r²SCAN's shifts by at most 0.01 eV, or 2% of their mean size. Between gases, such shifts were within about 5% of those of PySCF with all electrons, though each metal had only two or three gases. No larger cell was tried, and no second code has repeated a film.", "lab_check": "Against hydroxyls' measured O 1s shifts in eight crystalline hydroxides and oxyhydroxides, r²SCAN's were 14% (0.16 eV) off on average, mostly too small, which passes our bar of 25%. LAK's and HSE06's were 12% off. In amorphous InGaZnO₄, ZnGa₂O₄ and ZnAl₂O₄, seven separations of O 1s from a metal's line, less the same in that metal's own oxide, were 92% (0.23 eV) off in r²SCAN, which misses that bar, though the sources themselves scatter by 0.1 to 0.3 eV. The shifts of metal–metal bonds in GaSe and InSe had the right sign and were 33% too small, but are too few for a test. No shift at a vacancy or a hydride was checked.", "series": "XPS shifts: single H atoms in oxygen vacancies in amorphous InGaZnO₄", "cell": {"name": "cell 2, site 136", "atoms_with_no_defect": "In24 Ga24 Zn24 O96", "side_Å": 12.93, "film's_density_g/cm³": 5.84}, "charge": "+1", "hydrogen_is": "H on metal", "metals_about_the_vacant_site_in_the_perfect_film": "GaZn2", "atoms_within_4_Å_of_the_defect_or_described_below,_by_their_numbers_in_this_cell,_xyz_in_Å": "the vacant site: 0.61 0.05 -0.63; H 167: 0.00 0.00 0.00; Zn 71: 0.62 -1.35 0.52; Zn 51: -1.69 0.47 0.48; O 114: -1.19 1.02 2.29; O 138: -2.55 -0.90 -1.07; O 165: 0.04 -2.88 -0.61; O 133: -2.41 1.79 -0.77; O 113: 2.43 -1.96 -2.19; O 123: 1.31 2.60 1.18; O 92: 1.54 -2.03 2.01; O 77: 0.47 -0.63 -3.96; Ga 32: 2.25 -0.80 -3.56; Zn 49: -1.73 -2.48 -1.70; O 121: 2.94 0.82 -3.11; Zn 65: 0.29 2.07 2.87; Zn 52: 3.63 1.70 -1.62; O 82: -3.40 -0.39 1.43; Ga 43: 1.49 -3.42 -1.65; O 95: 3.65 0.38 1.68; Ga 45: -3.30 0.57 -1.87; Ga 35: 3.05 2.13 1.67", "about_this_form": ["The film doesn't go back once this defect is undone, so its changes include a lasting rearrangement."], "atoms": [{"line": "O 1s of atom 92", "is": "the most changed O within 4 Å", "neighbours_(and_how_many_O_each_metal_has)": "Ga at 1.84 Å (4 O), Zn at 1.89 Å (2 O), Zn at 1.98 Å (4 O)", "from_the_defect_Å": 3.25, "in_the_perfect_film": "Ga at 1.80 Å (4 O), Zn at 1.90 Å (4 O), Zn at 1.95 Å (4 O)", "moved_from_there_Å": 0.73, "initial-state_shift_in_r²SCAN_eV": 0.54, "of_which_the_change_from_the_perfect_film_eV": 0.72, "shift_with_the_hole_eV": {"r²SCAN": 0.74, "LAK": 0.76, "HSE06": 0.74}}, {"line": "Zn 2p of atom 71", "is": "the nearest metal to an H on metal", "neighbours": "O at 1.89 and 1.99 Å; H at 1.57 Å; nearest metal Zn at 2.94 Å", "from_the_defect_Å": 1.57, "in_the_perfect_film": "O at 1.90, 1.93, 2.06 and 2.14 Å; nearest metal Ga at 3.03 Å", "moved_from_there_Å": 0.73, "initial-state_shift_in_r²SCAN_eV": 1.41, "of_which_the_change_from_the_perfect_film_eV": 1.3, "shift_with_the_hole_eV": {"r²SCAN": 1.09, "LAK": 1.07, "HSE06": 1.13}}], "other_atoms_within_4_Å": {"columns": "the atom (and its neighbours), its distance from the defect in Å, its initial-state shift in r²SCAN, and the change in that from the perfect film, in eV", "rows": ["Zn 51 (4 O and 1 H, was 4 O) 1.82 0.15 0.25", "O 114 (GaZn2) 2.77 -0.42 -0.04", "O 138 (InGaZn2) 2.91 -0.06 -0.24", "O 165 (InGaZn2) 2.94 0.66 0.12", "O 133 (InGaZn) 3.10 -0.01 -0.03", "O 113 (Ga2Zn) 3.13 -0.10 -0.47", "O 123 (Ga2Zn) 3.14 -0.04 -0.12", "O 77 (GaZn2) 3.40 -0.15 -0.17", "Ga 32 (4 O) 3.46 -0.36 -0.22", "Zn 49 (4 O) 3.46 0.07 -0.20", "O 121 (InGaZn) 3.49 0.13 -0.14", "Zn 65 (4 O) 3.55 0.25 0.05", "Zn 52 (4 O) 3.57 0.44 -0.01", "O 82 (InGaZn2, was InGaZn) 3.71 -0.21 0.58", "Ga 43 (4 O) 3.72 0.06 -0.19", "O 95 (Ga2Zn) 3.83 0.20 0.16", "Ga 45 (4 O) 3.84 -0.23 -0.20", "Ga 35 (5 O) 3.94 0.03 -0.09"]}, "initial-state_shifts_in_r²SCAN_of_the_cell's_95_O": {"mean_change_from_the_perfect_film_of_the_11_within_4_Å_eV": 0.03, "greatest_eV": {"here": 0.67, "at_the_same_sites_in_the_perfect_film": 0.64}, "number_over_+0.8_eV": {"here": 0, "at_the_same_sites_in_the_perfect_film": 0}}, "rough_addition_to_the_shifts_beside_the_defect_if_it_were_alone,_with_no_background_or_free_carriers,_as_a_point_charge_in_the_film's_calculated_static_permittivity_eV": 0.2, "mean_seconds_for_one_hole_on_16_vCPUs,_with_the_last_two_starting_from_r²SCAN's_orbitals": {"the start in PBEsol": 318, "r²SCAN": 494, "LAK": 572, "HSE06": 2973}, "run_times": ["r²SCAN ground state, with core levels and field gradients, in VASP, 2 runs (168 atoms): 722 to 1,333 s each on 16 vCPUs (AMD EPYC).", "single points with a core hole in r²SCAN, then LAK, then HSE06, in VASP, 2 runs (168 atoms): 4,247 to 4,471 s each on 16 vCPUs (AMD EPYC).", "LAK ground state, with core levels and field gradients, in VASP (168 atoms): 760 s on 16 vCPUs (Intel Xeon).", "HSE06 ground state, with core levels and field gradients, in VASP (168 atoms): 3,053 s on 16 vCPUs (AMD EPYC)."]}